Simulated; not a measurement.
{"formula": "Tl2PdI2Cl2", "space_group": "Pmm2", "property": "orbital make-up of the electronic states", "method": {"name": "r²SCAN+rVV10, with Löwdin's projections of the states", "program": "our DFT code", "known_error": "In our tests on 61 crystals, our DFT code and VASP agreed within 0.05 eV on a centre and 1 point on a share nine times in ten, but another choice of orbitals often changes a share by 10 to 60% of itself, and typically moves a centre by 0.1 eV, or by 0.3 for an early metal's d and 0.7 for a metal's p."}, "notes": ["Our DFT code projects the states on free atoms' orbitals, made orthogonal by Löwdin's method, and our own script averages over energy, so counts and shares are approximate.", "A shell's centre is the mean energy of the middle 80% of its filled states, over all its element's atoms, and its marks are the means around their 10% and 90% points. Its count includes its share of the bonds, so a formally empty shell has one too.", "The shares of the highest filled and the lowest empty state are means over any states that are degenerate with them. Those within 0.3 eV can differ, since a flatter band nearby can outweigh that state.", "The rest of the states lies in shells that aren't named, such as most elements' outer s, or in no orbital, as between the atoms. Most metals' empty p shells aren't projected on, so their neighbours' counts and shares take in part of that weight.", "These states are calculated without spin–orbit coupling, which would split I 5p and Tl 6p.", "The remaining notes are on the crystal's structure and ground state.", "With spin–orbit coupling a gap in r²SCAN+rVV10 is usually too narrow, so it needn't be nearer the real one than the gap without."], "caution": "The crystal's structure or ground state is in some doubt; see the notes after the results.", "values": {"filled_shells": {"Tl 6s": {"electrons_per_atom": 2.0, "centre_eV": -3.91, "lower_mark_eV": -5.4, "upper_mark_eV": -0.9}, "Tl 6p": {"electrons_per_atom": 0.8, "centre_eV": null, "lower_mark_eV": null, "upper_mark_eV": -0.9}, "Pd 4d": {"electrons_per_atom": 9.0, "centre_eV": -2.0, "lower_mark_eV": -4.4, "upper_mark_eV": -0.6}, "I 5p": {"electrons_per_atom": 5.1, "centre_eV": -1.93, "lower_mark_eV": -4.1, "upper_mark_eV": -0.5}, "Cl 3p": {"electrons_per_atom": 5.4, "centre_eV": -2.97, "lower_mark_eV": -4.8, "upper_mark_eV": -1.1}}, "shares_within_0.3_eV_of_the_valence_band_top_percent": {"I 5p": 54, "Pd 4d": 24, "Cl 3p": 10, "Tl 6s": 9, "Tl 6p": 1, "the rest": 1}, "shares_within_0.3_eV_of_the_conduction_band_bottom_percent": {"Pd 4d": 41, "I 5p": 28, "Cl 3p": 18, "Tl 6p": 5, "the rest": 8}, "shares_of_the_highest_filled_state_percent": {"I 5p": 32, "Tl 6s": 28, "Cl 3p": 21, "Pd 4d": 18, "Tl 6p": 1, "the rest": 1}, "shares_of_the_lowest_empty_state_percent": {"Pd 4d": 42, "I 5p": 23, "Cl 3p": 17, "Tl 6p": 8, "Tl 6s": 1, "the rest": 10}}, "structure": {"cell": {"a": 4.273, "b": 7.538, "c": 7.471}, "sites": [["Tl", "1a", 0, 0, 0], ["Tl", "1b", 0, 0.5, 0.4179], ["Pd", "1c", 0.5, 0, 0.4571], ["I", "2h", 0.5, 0.2429, 0.7015], ["Cl", "2h", 0.5, 0.2225, 0.2338]], "relaxed_in": "r²SCAN+rVV10", "starting_structure": "a calculated one from the Open Quantum Materials Database"}, "ground_state": {"method": "r²SCAN+rVV10", "program": "our DFT code", "energy_above_hull_meV_per_atom": 60, "magnetic_order": "none"}, "notes_on_the_results": {"notes": ["Part of Tl 6p lies far down, among the s bands, which pull its lower mark down to −14.1 eV, and can pull its centre too, which comes out at −4.38 eV, so neither is given as a value.", "Energies are from the valence-band top, and states are counted down to −12 eV, or −17 for Tl 6s, Tl 6p, I 5p and Cl 3p. A shell may have gaps between its marks, so its centre is a mean and needn't be a level. Weight in a distant band can pull a mark far out, and the centre too.", "The remaining notes are on the crystal's structure and ground state.", "In our tests on compounds of Rh, Ir, Pd, Pt or Au with oxygen or a halogen, so narrow a gap in r²SCAN+rVV10 was typically 45 to 65% narrower than HSE06's, which may itself be too wide."]}, "run_times": {"this_property": ["Our DFT code, r²SCAN+rVV10 single point with density of states (7 atoms, 112 k-points, 832-point k-mesh for the density of states): 37 s on 16 vCPUs (Intel Xeon)."]}}